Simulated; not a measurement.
{"formula": "TlSnBr2F", "space_group": "P2_1/m", "property": "electric field gradients and quadrupole couplings", "method": {"name": "r²SCAN+rVV10", "program": "dft", "known_error": "In our tests on 74 crystals, 83 quadrupole couplings of various elements lay typically 10% from the measured ones, and within 25% four times in five, though small ones can be far off."}, "notes": ["The gradients are for atoms at rest. Vzz is the tensor's principal value of largest size. A coupling is the size of eQVzz/h, for the isotope's tabulated quadrupole moment Q (Stone, IAEA, INDC(NDS)-0833, 2021). A site's number counts its element's sites in the structure's order.", "Spin–orbit coupling is left out, which can move the gradients at and beside Tl and Sn. In our tests it moved some heavy elements' by next to nothing, and Bi's in Bi₂Se₃ by over half.", "We haven't compared a gradient at Tl with measurement, so the known error doesn't cover it.", "The remaining notes are on the crystal's structure and ground state.", "Without spin–orbit coupling, the gap in r²SCAN+rVV10 of a halide of Tl or Pb is typically about 10% too narrow.", "With spin–orbit coupling a gap in r²SCAN+rVV10 is usually too narrow, so it needn't be nearer the real one than the gap without."], "caution": "Some of these results are doubtful; see the notes after them.", "values": {"sites": {"Tl": {"Vzz_1e21_V_per_m2": 4.46, "asymmetry": 0.87}, "Sn": {"Vzz_1e21_V_per_m2": -15.1, "asymmetry": 0.18}, "Br1": {"Vzz_1e21_V_per_m2": -13.1, "asymmetry": 0.37, "Vzz_axis": "at 83° to its shortest bond (to Sn)", "isotope": "79Br", "quadrupole_coupling_size_MHz": 97.6, "highest_NQR_line_MHz": 49.9}, "Br2": {"Vzz_1e21_V_per_m2": -12.6, "asymmetry": 0.02, "Vzz_axis": "at 84° to its shortest bond (to Sn)", "isotope": "79Br", "quadrupole_coupling_size_MHz": 93.8, "highest_NQR_line_MHz": 46.9}, "F": {"Vzz_1e21_V_per_m2": 8.41, "asymmetry": 0.02}}}, "structure": {"cell": {"a": 8.053, "b": 4.293, "c": 8.325, "beta": 108.12}, "sites": [["Tl", "2e", 0.1653, 0.25, 0.3698], ["Sn", "2e", 0.6403, 0.25, 0.1667], ["Br", "2e", 0.1343, 0.25, 0.8892], ["Br", "2e", 0.5376, 0.25, 0.6971], ["F", "2e", 0.8155, 0.25, 0.4059]], "relaxed_in": "r²SCAN+rVV10", "starting_structure": "a calculated one from the Alexandria database"}, "ground_state": {"method": "r²SCAN+rVV10", "program": "dft", "energy_above_hull_meV_per_atom": 24, "magnetic_order": "none"}, "notes_on_the_results": {"notes": ["By Löwdin's projections, Br1's p orbital along the axis of Vzz holds 1.87 electrons, and the two across it 1.74 each on average; Br2's p orbital along the axis of Vzz holds 1.86 electrons, and the two across it 1.74 each on average. These counts move charge from anions to cations, so they compare only between sites with like neighbours, and to about 0.03 electron. In our tests an imbalance of under 0.2 electron followed the gradient poorly.", "Where the asymmetry is near 1, Vzz's sign and axis say little."]}, "run_times": {"this_property": ["r²SCAN+rVV10 single point with electric field gradients (10 atoms, 144 k-points): 7 s on 16 vCPUs (Intel Xeon).", "r²SCAN+rVV10 single point (10 atoms, 144 k-points): 14 s on 16 vCPUs (Intel Xeon).", "Together these used 5.6 vCPU-minutes."]}}